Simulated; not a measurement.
{"formula": "Na2SbF6", "space_group": "P4_2/mnm", "property": "magnetic ground state among collinear orders", "method": {"name": "r²SCAN", "program": "dft", "known_error": "On insulators without a U in our tests, it told rightly whether a magnet has a net moment or is an antiferromagnet in 124 of 135, missed measured ordered moments by 0.4 μB on average, and gave an order to 9 of 22 that really have none. Its competing phases and elements may have used any of our builds. Put on one zero, their energies agreed within 0.13 meV per atom in nine of ten, but about one magnetic run in fifty ended in another state."}, "notes": ["The moments are spins alone, and a site's is that within a sphere whose radius is about 0.4 of its atom's shortest bond.", "A label such as F1 counts that element's sites, in the structure's order.", "The values with spin–orbit coupling rest on a further run, with no atom moved and the spins started along c. All the others leave it out."], "caution": "Some of these results are doubtful; see the notes after them.", "structure": {"cell": {"a": 5.096, "c": 10.254}, "sites": [["Na", "4e", 0, 0, 0.3356], ["Sb", "2a", 0, 0, 0], ["F", "4f", 0.2833, 0.2833, 0], ["F", "8j", 0.3123, 0.3123, 0.3508]], "relaxed_in": "r²SCAN", "starting_structure": "a calculated one from the Alexandria database"}, "values": {"magnetic_order": "antiferromagnetic", "kind_of_order_is_decided_in_this_method": true, "net_moment_μB_per_formula_unit": 0.0, "site_moments_μB": {"Sb": [0.17, -0.17], "F1": [0.09, -0.09], "F2": [0.09, -0.09]}, "with_spin_orbit": {"sizes_of_spin_moments_μB": {"Sb": 0.17}}, "without_it_on_the_same_k_points": {"sizes_of_spin_moments_μB": {"Sb": 0.17}}, "list_of_orders": [{"order": "the ground state's order (spins opposed in all of the Sb–Sb pairs at 5.10 Å and half at 6.27 Å)", "energy_meV_per_magnetic_atom": -2.2}, {"order": "spins opposed in half of the Sb–Sb pairs at 5.10 Å and half at 6.27 Å", "energy_meV_per_magnetic_atom": -2.0}, {"order": "spins opposed in none of the Sb–Sb pairs at 5.10 Å and all at 6.27 Å", "energy_meV_per_magnetic_atom": -1.4}, {"order": "spins opposed in none of the Sb–Sb pairs at 5.10 Å and half at 6.27 Å", "energy_meV_per_magnetic_atom": -0.7}, {"order": "parallel spins", "energy_meV_per_magnetic_atom": 0}]}, "ground_state": {"method": "r²SCAN", "program": "dft", "energy_above_hull_meV_per_atom": 104}, "notes_on_the_results": {"notes": ["By their coarse meshes of k-points, the list's energies can be several meV off.", "Spins are parallel out to 3.06 Å, and opposed in all of the F1–F2 pairs at 3.14 Å and in half of the F2–F2 pairs at 3.34 Å.", "This is the lowest state found from six collinear starts. The list's distances and energies, per Sb or F atom, are from rougher runs with fewer k-points, on the structure relaxed from parallel spins. With the full k-points, and relaxed only where that promised a gain, this state lies 2.2 meV per Sb or F atom below parallel spins. Relaxing this order promised next to no gain, so its structure is the one to which the parallel start relaxed. The list leaves out the state without moments, which lies at +14.2. In the list, the state at 0 is a metal.", "Where a spin is spread over several atoms, as here, the gap in r²SCAN was typically about half of HSE06's in our tests.", "By the formula's charges, its Sb has a partly filled s shell, so in the real crystal those ions may split into two valences, and have no moments. In our tests the lowest forms of BaBiO₃, SrBiO₃ and BiO₂ had two Bi sites and no moments."]}}